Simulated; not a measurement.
{"formula": "Tl3WO3F3", "space_group": "R3", "property": "band gap", "method": {"name": "HSE06, without phonons or spin–orbit coupling, but for the values that name the coupling", "program": "dft"}, "notes": ["HSE06's band edges were sought on its k-mesh, at points where the ground state's bands lie at or near their edges, and where its own levels pointed to a narrower gap. So a place that symmetry doesn't fix is usually taken from those bands, and is only rough.", "The change that spin–orbit coupling makes to the gap is from HSE06 made self-consistent with it.", "In our tests on five halides of Tl or Pb, HSE06's gap with the coupling was 0.4 to 1.0 eV narrower than the measured one.", "Coordinates of k are in the reciprocal axes of the conventional cell."], "values": {"band_gap_eV": 4.3, "gap_type": "indirect", "valence_top_at": "Γ", "conduction_bottom_at": "near k = (0.47, −0.24, 1.43)", "least_direct_gap_eV": 4.76, "least_direct_gap_at": "near k = (0.17, 0.02, 0.02)", "band_gap_with_spin_orbit_eV": 4.01, "least_direct_gap_with_spin_orbit_eV": 4.41}, "structure": {"cell": {"a": 6.49, "c": 15.187}, "sites": [["Tl", "3a", 0, 0, 0], ["Tl", "3a", 0, 0, 0.2377], ["Tl", "3a", 0, 0, 0.4944], ["W", "3a", 0, 0, 0.7472], ["O", "9b", 0.0606, 0.4585, 0.4649], ["F", "9b", 0.1313, 0.7104, 0.3172]], "relaxed_in": "r²SCAN", "starting_structure": "a calculated one from the Open Quantum Materials Database"}, "ground_state": {"method": "r²SCAN", "program": "dft", "energy_above_hull_meV_per_atom": 0, "band_gap_eV": 3.65, "band_gap_with_spin_orbit_eV": 3.34, "magnetic_order": "none"}, "notes_on_the_results": {"on_the_method": {"known_error": "In our tests on 35 oxides of early transition metals to which it gave over 4 eV, HSE06's gap was always wider than the measured one, mostly an edge of absorption, by 1.0 eV on average."}}, "run_times": {"this_property": ["HSE06 single point with band energies, 2 runs (10 atoms, 3×3×3 k-mesh): 17 s (bands at 3 k-points) and 22 s (bands at 7 k-points) on 16 vCPUs (Intel Xeon).", "HSE06+SOC single point with band energies (10 atoms, 3×3×3 k-mesh, bands at 3 k-points): 2.9 min on 16 vCPUs (Intel Xeon).", "Together these used 56 vCPU-minutes."]}}